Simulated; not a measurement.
{"formula": "Mg48Si34O85(OH)62", "space_group": "Pm", "property": "a calculation that gave no result", "of": "relaxed structure and ground state", "method": {"name": "vdW-DF-cx", "program": "VASP 6.6.1", "in_general": "The crystal is relaxed with density functional theory in VASP, a plane-wave PAW code, using vdW-DF-cx, a nonlocal van der Waals functional, with spin. DFT starts from a learned potential's guess (PET-MAD or PET-OMat) where that lies near the starting structure, and from the starting structure too where the guess goes far. A few collinear magnetic orders are tried wherever a moment survives, and the relaxation keeps the starting symmetry unless such an order lowers it. All this is at 0 K, for perfectly ordered crystals, without zero-point energy, spin–orbit coupling or a Hubbard U. VASP gives the energies, forces and stresses, and our own optimiser moves the atoms and the cell, with the stress corrected for the finite cutoff."}, "notes": ["Its times may leave out other runs that it had begun."], "structure": {"relaxed_in": null, "starting_structure": "a measured one from the Crystallography Open Database", "before_relaxation": {"space_group": "Pm", "cell": {"a": 7.263, "b": 9.251, "c": 43.505, "beta": 91.32}, "sites": [["Mg", "1a", 0, 0, 0], ["Mg", "1a", 0.0065, 0, 0.2498], ["Mg", "1a", 0.0219, 0, 0.1245], ["Mg", "1a", 0.8448, 0, 0.6256], ["Mg", "1a", 0.8573, 0, 0.5014], ["Mg", "1a", 0.8692, 0, 0.7502], ["Mg", "1a", 0.9219, 0, 0.3759], ["Mg", "1a", 0.9344, 0, 0.8756], ["Mg", "1b", 0.0139, 0.5, 0.0623], ["Mg", "1b", 0.0186, 0.5, 0.1872], ["Mg", "1b", 0.8453, 0.5, 0.5637], ["Mg", "1b", 0.8519, 0.5, 0.6878], ["Mg", "1b", 0.8815, 0.5, 0.4389], ["Mg", "1b", 0.8974, 0.5, 0.813], ["Mg", "1b", 0.9692, 0.5, 0.3127], ["Mg", "1b", 0.9721, 0.5, 0.9379], ["Mg", "2c", 0.0014, 0.3338, 0.2498], ["Mg", "2c", 0.0011, 0.3336, 0.9999], ["Mg", "2c", 0.014, 0.1661, 0.0622], ["Mg", "2c", 0.0161, 0.1661, 0.1872], ["Mg", "2c", 0.0194, 0.3332, 0.1244], ["Mg", "2c", 0.8447, 0.3335, 0.6253], ["Mg", "2c", 0.8459, 0.1667, 0.5635], ["Mg", "2c", 0.8517, 0.1667, 0.6877], ["Mg", "2c", 0.8559, 0.3336, 0.5012], ["Mg", "2c", 0.8681, 0.3334, 0.75], ["Mg", "2c", 0.8794, 0.1657, 0.4388], ["Mg", "2c", 0.8963, 0.166, 0.8128], ["Mg", "2c", 0.921, 0.3336, 0.376], ["Mg", "2c", 0.9345, 0.3334, 0.8757], ["Mg", "2c", 0.9686, 0.1669, 0.3129], ["Mg", "2c", 0.9715, 0.1661, 0.9382], ["H", "1a", 0.1405, 0, 0.5445], ["H", "1a", 0.1405, 0, 0.6676], ["H", "1a", 0.1755, 0, 0.4204], ["H", "1a", 0.1815, 0, 0.7905], ["H", "1a", 0.2265, 0, 0.9153], ["H", "1a", 0.2555, 0, 0.2949], ["H", "1a", 0.2765, 0, 0.0413], ["H", "1a", 0.2845, 0, 0.1673], ["H", "1a", 0.5725, 0, 0.5842], ["H", "1a", 0.5845, 0, 0.7096], ["H", "1a", 0.5985, 0, 0.4579], ["H", "1a", 0.6355, 0, 0.8355], ["H", "1a", 0.6605, 0, 0.3304], ["H", "1a", 0.6875, 0, 0.9601], ["H", "1a", 0.7175, 0, 0.206], ["H", "1a", 0.7265, 0, 0.0832], ["H", "1b", 0.1325, 0.5, 0.6066], ["H", "1b", 0.1525, 0.5, 0.4822], ["H", "1b", 0.1535, 0.5, 0.729], ["H", "1b", 0.2105, 0.5, 0.8528], ["H", "1b", 0.2135, 0.5, 0.3575], ["H", "1b", 0.2605, 0.5, 0.9781], ["H", "1b", 0.2765, 0.5, 0.2302], ["H", "1b", 0.2845, 0.5, 0.1045], ["H", "1b", 0.5745, 0.5, 0.6464], ["H", "1b", 0.5785, 0.5, 0.521], ["H", "1b", 0.6095, 0.5, 0.7728], ["H", "1b", 0.6285, 0.5, 0.3937], ["H", "1b", 0.6535, 0.5, 0.8976], ["H", "1b", 0.6925, 0.5, 0.2674], ["H", "1b", 0.7105, 0.5, 0.0217], ["H", "1b", 0.7255, 0.5, 0.145], ["H", "2c", 0.2295, 0.3324, 0.9156], ["H", "2c", 0.2495, 0.3331, 0.295], ["H", "2c", 0.2625, 0.1679, 0.9787], ["H", "2c", 0.2785, 0.333, 0.0418], ["H", "2c", 0.2795, 0.1669, 0.2303], ["H", "2c", 0.2815, 0.333, 0.1671], ["H", "2c", 0.2845, 0.1688, 0.1042], ["H", "2c", 0.5745, 0.1671, 0.5208], ["H", "2c", 0.5755, 0.3332, 0.5842], ["H", "2c", 0.5765, 0.1661, 0.6468], ["H", "2c", 0.5835, 0.3339, 0.7097], ["H", "2c", 0.5995, 0.332, 0.4584], ["H", "2c", 0.6035, 0.1664, 0.7729], ["H", "2c", 0.6245, 0.167, 0.3941], ["H", "2c", 0.6355, 0.3321, 0.8356], ["Si", "2c", 0.2237, 0.1664, 0.6068], ["Si", "2c", 0.2259, 0.3341, 0.5465], ["Si", "2c", 0.2276, 0.334, 0.6672], ["Si", "2c", 0.2363, 0.1654, 0.487], ["Si", "2c", 0.2411, 0.1661, 0.7277], ["Si", "2c", 0.2642, 0.3342, 0.4275], ["Si", "2c", 0.2656, 0.3336, 0.7876], ["Si", "2c", 0.3015, 0.1654, 0.8468], ["Si", "2c", 0.3011, 0.1663, 0.3674], ["Si", "2c", 0.5653, 0.1646, 0.9033], ["Si", "2c", 0.5739, 0.3353, 0.3224], ["Si", "2c", 0.605, 0.3339, 0.9627], ["Si", "2c", 0.6117, 0.1656, 0.2631], ["Si", "2c", 0.624, 0.1663, 0.0222], ["Si", "2c", 0.6313, 0.3332, 0.2032], ["Si", "2c", 0.6352, 0.3326, 0.0825], ["Si", "2c", 0.6374, 0.1655, 0.1428], ["O", "1a", 0.0028, 0, 0.5445], ["O", "1a", 0.0045, 0, 0.6676], ["O", "1a", 0.0376, 0, 0.4204], ["O", "1a", 0.0417, 0, 0.7905], ["O", "1a", 0.0889, 0, 0.9153], ["O", "1a", 0.116, 0, 0.2949], ["O", "1a", 0.1405, 0, 0.0413], ["O", "1a", 0.1491, 0, 0.1673], ["O", "1a", 0.3033, 0, 0.6045], ["O", "1a", 0.3166, 0, 0.4851], ["O", "1a", 0.3227, 0, 0.7249], ["O", "1a", 0.3697, 0, 0.8394], ["O", "1a", 0.3748, 0, 0.3688], ["O", "1a", 0.4905, 0, 0.9124], ["O", "1a", 0.5205, 0, 0.2613], ["O", "1a", 0.5505, 0, 0.1436], ["O", "1a", 0.5535, 0, 0.0225], ["O", "1a", 0.7071, 0, 0.5842], ["O", "1a", 0.7215, 0, 0.7096], ["O", "1a", 0.7366, 0, 0.4579], ["O", "1a", 0.7726, 0, 0.8355], ["O", "1a", 0.7987, 0, 0.3304], ["O", "1a", 0.8263, 0, 0.9601], ["O", "1a", 0.856, 0, 0.206], ["O", "1a", 0.8641, 0, 0.0832], ["O", "1b", 0.0136, 0.5, 0.4822], ["O", "1b", 0.0164, 0.5, 0.729], ["O", "1b", 0.0731, 0.5, 0.8528], ["O", "1b", 0.0749, 0.5, 0.3575], ["O", "1b", 0.1242, 0.5, 0.9781], ["O", "1b", 0.1383, 0.5, 0.2302], ["O", "1b", 0.1491, 0.5, 0.1045], ["O", "1b", 0.3058, 0.5, 0.5451], ["O", "1b", 0.3102, 0.5, 0.6655], ["O", "1b", 0.3417, 0.5, 0.7827], ["O", "1b", 0.3438, 0.5, 0.4268], ["O", "1b", 0.4635, 0.5, 0.3174], ["O", "1b", 0.5265, 0.5, 0.9648], ["O", "1b", 0.5485, 0.5, 0.2056], ["O", "1b", 0.5545, 0.5, 0.0827], ["O", "1b", 0.711, 0.5, 0.6464], ["O", "1b", 0.716, 0.5, 0.521], ["O", "1b", 0.7479, 0.5, 0.7728], ["O", "1b", 0.7666, 0.5, 0.3937], ["O", "1b", 0.7926, 0.5, 0.8976], ["O", "1b", 0.8311, 0.5, 0.2674], ["O", "1b", 0.8494, 0.5, 0.0217], ["O", "1b", 0.863, 0.5, 0.145], ["O", "1b", 0.9961, 0.5, 0.6066], ["O", "2c", 0.003, 0.166, 0.6064], ["O", "2c", 0.0105, 0.3344, 0.5449], ["O", "2c", 0.014, 0.3332, 0.6681], ["O", "2c", 0.0183, 0.1665, 0.4834], ["O", "2c", 0.0206, 0.1664, 0.7293], ["O", "2c", 0.0428, 0.3328, 0.4215], ["O", "2c", 0.0468, 0.3329, 0.791], ["O", "2c", 0.0773, 0.1677, 0.3579], ["O", "2c", 0.0812, 0.168, 0.8536], ["O", "2c", 0.0902, 0.3324, 0.9156], ["O", "2c", 0.1121, 0.3331, 0.295], ["O", "2c", 0.1232, 0.1679, 0.9787], ["O", "2c", 0.1378, 0.1669, 0.2303], ["O", "2c", 0.1419, 0.333, 0.0418], ["O", "2c", 0.1466, 0.333, 0.1671], ["O", "2c", 0.1499, 0.1688, 0.1042], ["O", "2c", 0.307, 0.2624, 0.5773], ["O", "2c", 0.3106, 0.2381, 0.638], ["O", "2c", 0.3122, 0.2409, 0.5179], ["O", "2c", 0.3208, 0.2614, 0.6985], ["O", "2c", 0.3246, 0.2598, 0.4596], ["O", "2c", 0.3348, 0.233, 0.7588], ["O", "2c", 0.3638, 0.2664, 0.8179], ["O", "2c", 0.3855, 0.2453, 0.4027], ["O", "2c", 0.4425, 0.2237, 0.8748], ["O", "2c", 0.4725, 0.2343, 0.3458], ["O", "2c", 0.5034, 0.2647, 0.9323], ["O", "2c", 0.5158, 0.262, 0.2889], ["O", "2c", 0.5359, 0.247, 0.9923], ["O", "2c", 0.5441, 0.2375, 0.2306], ["O", "2c", 0.5508, 0.2533, 0.0511], ["O", "2c", 0.5533, 0.2586, 0.1709], ["O", "2c", 0.5568, 0.244, 0.1112], ["O", "2c", 0.7079, 0.3332, 0.5842], ["O", "2c", 0.7115, 0.1661, 0.6468], ["O", "2c", 0.7136, 0.1671, 0.5208], ["O", "2c", 0.7211, 0.3339, 0.7097], ["O", "2c", 0.7383, 0.332, 0.4584], ["O", "2c", 0.7434, 0.1664, 0.7729], ["O", "2c", 0.7616, 0.167, 0.3941], ["O", "2c", 0.7718, 0.3321, 0.8356], ["O", "2c", 0.7912, 0.1664, 0.8978], ["O", "2c", 0.7923, 0.3322, 0.3305], ["O", "2c", 0.825, 0.3338, 0.9604], ["O", "2c", 0.8309, 0.1652, 0.2679], ["O", "2c", 0.8511, 0.167, 0.0217], ["O", "2c", 0.8588, 0.333, 0.206], ["O", "2c", 0.8642, 0.1667, 0.1446], ["O", "2c", 0.8661, 0.3326, 0.0832]]}}, "notes_on_the_results": {"notes": ["It was stopped before it finished."]}, "run_times": {"this_calculation": ["The learned potential PET-MAD, first guess at the structure, which DFT may not use (291 atoms): 5.5 min on 4 vCPUs (AMD EPYC).", "VASP, vdW-DF-cx single point, unfinished (291 atoms, 6 k-points, spin-polarised, light settings): 10 h on 32 vCPUs (AMD EPYC).", "VASP, vdW-DF-cx single point (291 atoms, 6 k-points, spin-polarised, light settings): 5.4 h on 32 vCPUs (AMD EPYC).", "The learned potential PET-OMat, finite-difference Hessian to precondition DFT's relaxation (291 atoms): 15 min on 4 vCPUs (AMD EPYC).", "VASP, vdW-DF-cx relaxation, unfinished (291 atoms, 4 k-points): 10 h on 32 vCPUs (AMD EPYC).", "Together these used 814 vCPU-hours."]}}